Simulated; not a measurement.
{"formula": "Y4Ag2InAl", "space_group": "R-3m", "property": "relaxed structure and formation energy", "method": {"name": "r²SCAN", "program": "dft", "known_error": "On alloys and other crystals with few anions or none in our tests, it missed measured formation enthalpies by 0.05 eV per atom and volumes by 1.5% on average. Its competing phases and elements may have used any of our builds. Put on one zero, their energies agreed within 0.13 meV per atom in nine of ten, but about one magnetic run in fifty ended in another state."}, "notes": ["A learned potential took the relaxation's first steps, and DFT finished it. No distortion of lower symmetry was looked for, except any that an order of spins or orbitals brings, so the crystal may be unstable against one.", "The hull is built from a list of measured and predicted phases of these elements, in the same method. Most of those were relaxed by a learned potential and then loosely by DFT, which in a few left the potential's cell as it was.", "In our tests the cohesive energies of 22 transition metals missed by 0.4 eV per atom on average, and a compound carries its elements' errors in proportion.", "The states at the Fermi level are averaged over about 0.1 eV.", "A label such as Y1 counts that element's sites, in the structure's order.", "Our list of phases has no other structure of this formula, so none was compared."], "values": {"formation_energy_eV_per_atom": -0.442, "energy_above_hull_meV_per_atom": 13, "cohesive_energy_eV_per_atom": 3.97, "band_gap_eV": 0.0, "states_at_fermi_level_per_eV_per_atom": 0.6, "unenhanced_sommerfeld_coefficient_mJ_per_K2_per_mol_of_atoms": 1.4, "density_g_per_cm3": 5.98, "volume_Å3_per_atom": 24.77, "magnetic_order": "none", "dimensions_of_bonding": 3, "is_polar": false, "nearest_neighbours_Å": {"Y–Ag": 3.1, "Y–Al": 3.13, "Y–In": 3.2}, "neighbours": {"Y1": "4 Ag (1 at 3.10 and 3 at 3.18 Å), 3 Al at 3.16 Å, 1 In at 3.23 Å and 6 Y (3 at 3.62 and 3 at 3.67 Å)", "Y2": "1 Al at 3.13 Å, 4 Ag (3 at 3.17 and 1 at 3.27 Å), 3 In at 3.20 Å and 6 Y (3 at 3.67 and 3 at 3.73 Å)", "Ag": "8 Y at 3.10 to 3.27 Å, 3 Al at 3.65 Å and 3 In at 3.69 Å", "In": "8 Y (6 at 3.20 and 2 at 3.23 Å) and 6 Ag at 3.69 Å", "Al": "8 Y (2 at 3.13 and 6 at 3.16 Å) [cube]"}, "lowest_mixture_of_other_formulas": [{"formula": "YAg", "space_group": "Pm-3m", "share_of_atoms": 0.5, "formation_energy_eV_per_atom": -0.323, "structure_is_from": "the Materials Project"}, {"formula": "Y3In2", "space_group": "I4/mcm", "share_of_atoms": 0.312, "formation_energy_eV_per_atom": -0.592, "structure_is_by_analogy": true}, {"formula": "YAl2", "space_group": "Fd-3m", "share_of_atoms": 0.188, "formation_energy_eV_per_atom": -0.581, "structure_is_from": "the Materials Project"}], "energy_above_that_mixture_meV_per_atom": 13}, "structure": {"cell": {"a": 5.192, "c": 25.463}, "sites": [["Y", "6c", 0, 0, 0.1268], ["Y", "6c", 0, 0, 0.377], ["Ag", "6c", 0, 0, 0.2488], ["In", "3a", 0, 0, 0], ["Al", "3b", 0, 0, 0.5]], "relaxed_in": "r²SCAN", "before_relaxation": {"source": "a calculated one from the Alexandria database", "space_group": "R-3m", "cell": {"a": 5.213, "c": 25.519}, "sites": [["Y", "6c", 0, 0, 0.1273], ["Y", "6c", 0, 0, 0.3773], ["Ag", "6c", 0, 0, 0.2496], ["In", "3a", 0, 0, 0], ["Al", "3b", 0, 0, 0.5]]}}, "notes_on_the_results": {"notes": ["The formation energy is relative to hcp Y (ferromagnetic in r²SCAN, unlike the real metal; the moments lower that metal by about 40 meV per Y atom), fcc Ag, tetragonal In and fcc Al.", "No lower state came from starting with parallel or opposed spins."]}, "run_times": {"relaxation_and_ground_state": ["The learned potential PET-MAD, first guess at the structure, which DFT may not use (8 atoms): 11 s on 4 vCPUs (AMD EPYC).", "r²SCAN single point, 9 runs (8 atoms): from 7 s (196 k-points, light settings) to 16 s (196 k-points, spin-polarised, light settings) on 4 vCPUs (AMD EPYC), summing to 2.0 min.", "r²SCAN single point, 2 runs (16 atoms, 98 k-points, spin-polarised, light settings): 10 to 12 s each on 16 vCPUs (AMD EPYC).", "r²SCAN relaxation (8 atoms, 196 k-points, 4 steps): 18 s on 4 vCPUs (AMD EPYC).", "r²SCAN relaxation (8 atoms, 500 k-points, 4 steps): 10 s on 16 vCPUs (AMD EPYC).", "r²SCAN single point with band energies (8 atoms, 256 k-points, bands at 150 k-points): 9 s on 16 vCPUs (AMD EPYC).", "Together these used 21 vCPU-minutes."]}}